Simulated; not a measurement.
{"formula": "Y2Ni15Cu2", "space_group": "R-3m", "property": "magnetocrystalline anisotropy and orbital moments", "method": {"name": "r²SCAN with spin–orbit coupling, by second variation with a local stand-in for r²SCAN's exchange–correlation kernel in the spins' response", "program": "dft", "known_error": "On 20 ferromagnetic metals in our tests, given their measured structures and orders, it had the measured easy direction for 15 and the anisotropy constant within a factor of two for 10, but another order can reverse its sign."}, "notes": ["Orbital moments are means over a site's atoms, within atomic spheres, in second variation, and positive where parallel to the atom's spin.", "The anisotropy field is 2K/M, the magnetic hardness is √(K/μ₀M²), and the bound on the energy product is for a coercivity as large as that field.", "The finest k-mesh has 4,725 points, with 133 empty bands and a smearing of 0.1 eV.", "The anisotropy is for 0 K, and includes the dipolar energy. We haven't tested the orbital moments against measurements.", "An element's sites are numbered as they come in the structure.", "The remaining notes are on the crystal's structure and ground state.", "r²SCAN can give a metal moments that are too large, or that the real one lacks, and can choose the wrong order."], "caution": "Some of these results are doubtful; see the notes after them.", "structure": {"cell": {"a": 8.244, "c": 11.946}, "sites": [["Y", "6c", 0, 0, 0.3425], ["Ni", "9d", 0.5, 0, 0.5], ["Ni", "18f", 0.2943, 0, 0], ["Ni", "18h", 0.167, 0.833, 0.4879], ["Cu", "6c", 0, 0, 0.0987]], "relaxed_in": "r²SCAN", "starting_structure": "a calculated one from the Alexandria database"}, "values": {"anisotropy_constant_MJ_per_m3": 0.87, "anisotropy_energy_meV_per_magnetic_atom": 0.084, "easy_axis": "c", "direction_is_clear_of_the_k_point_error": true, "anisotropy_field_T": 6.2, "magnetic_hardness_parameter": 2.99, "bound_on_the_energy_product_kJ_per_m3": 24, "spin_magnetisation_T": 0.35, "orbital_moments_μB": {"spins along c": {"Y": -0.004, "Ni1": 0.046, "Ni2": 0.046, "Ni3": 0.035}, "spins along a": {"Y": -0.002, "Ni1": 0.035, "Ni2": 0.042, "Ni3": 0.035}}}, "ground_state": {"method": "r²SCAN", "program": "dft", "energy_above_hull_meV_per_atom": 17, "magnetic_order": "ferromagnetic"}, "notes_on_the_results": {"notes": ["Spin–orbit coupling is added to the collinear state by second variation. In r²SCAN the spin moments within atomic spheres are Y −0.08, Ni1 0.54, Ni2 0.58, Ni3 0.52 μB.", "The easy axis is c. Spins at right angles to it, along a, cost 0.084 meV per magnetic atom more, so K = 0.87 MJ/m³, to within about 0.34 from the k-points and their smearing.", "In meV per magnetic atom, the energy along a less that along c is made of +0.083 from spin–orbit coupling in second variation and +0.002 from the dipolar fields of every atom's moment (without a sample's shape). Half the change in each element's spin–orbit energy is Y +0.001, Ni +0.078, Cu +0.002. That splits what two elements cause together equally between them, and would add up to the first part if second order were exact.", "The DFT code's own check of how the spins respond is poor here, so second variation may be far off a self-consistent result."]}, "run_times": {"this_property": ["r²SCAN single point with force-theorem magnetic anisotropy, 3 runs (19 atoms, 175 k-points, spin-polarised): from 1.7 min to 15 min (4,725-point k-mesh for the non-self-consistent bands) on 16 vCPUs (Intel Xeon), summing to 21 min.", "pymatgen, Ewald sums of magnetic dipoles: 2 s on 4 vCPUs (AMD EPYC).", "Together these used 5.7 vCPU-hours."]}}